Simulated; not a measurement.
{"formula": "ZrSiSe", "space_group": "P4/nmm", "property": "band gap", "method": {"name": "HSE06, without phonons or spin–orbit coupling", "program": "dft", "known_error": "In our tests HSE06 closed several narrow gaps, of up to 0.3 eV, and an optical one of 0.75 eV. A zero can also be false where the real crystal has a lower symmetry."}, "notes": ["The calculation keeps the crystal's symmetry, so it could miss a gap that needs orbitals or charges to order, or atoms to pair."], "values": {"band_gap_eV": 0.0}, "structure": {"origin_choice": 2, "cell": {"a": 3.595, "c": 8.783}, "sites": [["Zr", "2c", 0.25, 0.25, 0.2459], ["Si", "2a", 0.75, 0.25, 0], ["Se", "2c", 0.25, 0.25, 0.6328]], "relaxed_in": "r²SCAN", "starting_structure": "a measured one from the Crystallography Open Database"}, "ground_state": {"method": "r²SCAN", "program": "dft", "energy_above_hull_meV_per_atom": 0, "band_gap_eV": 0.0, "magnetic_order": "none"}, "notes_on_the_results": {"notes": ["The valence and conduction bands overlap, by at least 0.30 eV."]}, "run_times": {"this_property": ["HSE06 single point with band energies (6 atoms, 128 k-points, bands at 10 k-points): 77 s on 16 vCPUs (Intel Xeon)."]}}